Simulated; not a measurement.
{"title": "The resistivity that dilute Os adds to Ta", "method": "Plane-wave PAW DFT in our DFT code, at 570 eV with a Fermi–Dirac smearing of 0.1 eV. In a small cell of 64 sites, r²SCAN relaxed each defect from one or more shaken starts with no symmetry, and the lowest end was searched for lower electronic and magnetic states in each functional but LAK, which is run without spin, and only where r²SCAN finds no moment. A moment that gains under 0.01 eV is dropped. That form, and up to two within 0.2 eV of it, were then relaxed with their symmetry held in a large cell of 216 sites at the crystal's own lattice, which chose between them. The resistivity is that of a lone defect in the infinite metal, to all orders in the large cell's self-consistent potential (on 4×4×4 k-points), and is averaged over its equivalent sites and orientations. One at.% is one defect for each 100 of the crystal's atoms. PBEsol, RPBE and LAK take the same structure, scaled to their own volume of the crystal. It's the cold, dilute limit, with no phonons, clusters or Kondo effect, and with no spin–orbit coupling unless that is named.", "our tests": "In our r²SCAN tests on about ten symmetric defects in six good metals, a denser mesh or a smearing of 0.04 eV changed the resistivity by at most 2%, and a cell of half the size by at most 4% (or 5% for one very weak scatterer). On 28 impurities' places, about twice as many fresh starts of the same kinds found nothing lower by more than about 0.01 eV, but other kinds of start often did. The functionals' spread is no bound on the error. Where H, B, C, N, O, F, P, S, Cl or Ar stands for a host atom, it was also searched from farther off that site. That found a lower form or pair at about one site in five, as their records say. Other guests had that search only in a few roomy hosts. About 600 of the searched sites also had a wider search in VASP, which led to a still lower form or pair at about 4% of them, so some of the rest probably have one too.", "lab check": "This method passed its lab check on elemental metals. The main method differed from the measured residual resistivities of 67 solutes and vacancies, in 12 elemental metals, by 30% on average, where our limit for passing is 35%. The 6 vacancies were off by a factor of 1.6 on average (5 too high), and the 12 solutes in cobalt by a factor of 1.6 on average (11 too low). The worst was a magnetic solute, too low by a factor of 4.9 in r²SCAN, but within a quarter in three other functionals. The main method differed from 6 less certain values, among them Ru's only two, by a factor of 2.3 on average. We found no measurement for Rh, Ir or a compound.", "host": {"formula": "Ta", "structure": "bcc", "space group": "Im-3m (229)", "a, b and c in r²SCAN, Å": [3.305, 3.305, 3.305]}, "defects": [{"defect": "Os on the Ta site", "the added resistivity in the dilute limit, in µΩ·cm per at.%, as a mean over directions": {"r²SCAN": 1.76, "PBEsol": 1.64, "RPBE": 1.75, "LAK": 2.05}, "the methods' range, as % of their mean": 23, "that resistivity from the small cell, in r²SCAN": {"relaxed": 1.8, "with the host's atoms left on their sites": 1.39, "relaxed, with spin–orbit coupling": 1.87}, "the relaxed defect, in r²SCAN": {"nearest atoms' distances from it, Å (and those of their sites in the perfect crystal)": ["8 Ta at 2.80 (2.86)", "6 Ta at 3.33 (3.31)"], "largest move of a host atom, Å": 0.07, "swelling of the crystal at a fixed number of sites, Å³, from the stress": -5.6, "Bader charge, e": -1.89}, "search": {"starts": 1}}], "series": ["The resistivity of Os in place of an atom in conductors for wiring", "The resistivity of foreign atoms on the Ta site of Ta"], "structures, in r²SCAN": {"crystal": {"primitive vectors, Å": [[-1.6527, 1.6527, 1.6527], [1.6527, -1.6527, 1.6527], [1.6527, 1.6527, -1.6527]], "atoms, Å": ["Ta 0 0 0"], "supercell, in primitive vectors": [[6, 0, 0], [0, 6, 0], [0, 0, 6]]}, "Os on the Ta site": {"place in the crystal, Å": [0.0, 0.0, 0.0], "nearest atoms, from there": ["Os 0 0 0", "Ta 1.615 1.615 -1.615", "Ta -1.615 -1.615 1.615", "Ta 1.615 -1.615 1.615", "Ta -1.615 1.615 -1.615", "Ta -1.615 1.615 1.615", "Ta 1.615 1.615 1.615", "Ta 1.615 -1.615 -1.615", "Ta -1.615 -1.615 -1.615", "Ta 3.329 0 0", "Ta -3.329 0 0", "Ta 0 3.329 0", "Ta 0 0 3.329", "Ta 0 -3.329 0", "Ta 0 0 -3.329", "Ta 0 -3.293 3.293", "Ta 0 3.293 -3.293", "Ta -3.293 0 3.293", "Ta 3.293 3.293 0", "Ta 3.293 0 3.293", "Ta -3.293 3.293 0", "Ta 0 3.293 3.293", "Ta 0 -3.293 -3.293", "Ta 3.293 0 -3.293", "Ta 3.293 -3.293 0", "Ta -3.293 0 -3.293", "Ta -3.293 -3.293 0"]}}, "run_times": ["r²SCAN relaxation of the perfect crystal in our DFT code (1 atoms): 8 s on 8 vCPUs (AMD EPYC).", "r²SCAN relaxations from several starts, without symmetry, in our DFT code (64 atoms): 1,832 s on 16 vCPUs (Intel Xeon).", "r²SCAN search for lower electronic states in our DFT code (64 atoms): 2,620 s on 16 vCPUs (Intel Xeon 6975P-C).", "PBEsol stresses of the perfect crystal, for its volume, in our DFT code (1 atoms): 8 s on 8 vCPUs (AMD EPYC).", "PBEsol search for lower electronic states in our DFT code (64 atoms): 1,208 s on 16 vCPUs (Intel Xeon 6975P-C).", "RPBE stresses of the perfect crystal, for its volume, in our DFT code (1 atoms): 8 s on 8 vCPUs (AMD EPYC).", "RPBE search for lower electronic states in our DFT code (64 atoms): 531 s on 16 vCPUs (Intel Xeon 6975P-C).", "r²SCAN relaxation in our DFT code (216 atoms): 801 s on 16 vCPUs (AMD EPYC 9755).", "r²SCAN residual resistivity in our DFT code, in which at least one calculation stopped for want of memory: 1,038 s on 16 vCPUs (AMD EPYC 9755).", "r²SCAN residual resistivity in our DFT code (216 atoms): 33 s on one H100.", "PBEsol residual resistivity in our DFT code, in which at least one calculation stopped for want of memory: 908 s on 16 vCPUs (AMD EPYC 9755).", "PBEsol residual resistivity in our DFT code (216 atoms): 29 s on one H100.", "RPBE residual resistivity in our DFT code, in which at least one calculation stopped for want of memory: 810 s on 16 vCPUs (AMD EPYC 9755).", "RPBE residual resistivity in our DFT code (216 atoms): 34 s on one H100.", "LAK stresses of the perfect crystal, for its volume, in our DFT code (1 atoms): 8 s on 8 vCPUs (AMD EPYC).", "LAK residual resistivity in our DFT code, in which at least one calculation stopped for want of memory: 163 s on 16 vCPUs (AMD EPYC).", "LAK residual resistivity in our DFT code (216 atoms): 564 s on 32 vCPUs (Intel Xeon).", "r²SCAN residual resistivity in our DFT code, 2 runs (64 atoms): 130 to 165 s each on 16 vCPUs (Intel Xeon 6975P-C).", "r²SCAN+SOC residual resistivity in our DFT code, in which at least one calculation stopped for want of memory: 805 s on 16 vCPUs (Intel Xeon 6975P-C).", "r²SCAN+SOC residual resistivity in our DFT code (64 atoms): 31 s on one H100.", "r²SCAN single point on the perfect supercell in our DFT code, 2 runs (64 to 216 atoms): 75 to 311 s each on 16 vCPUs (Intel Xeon, Intel Xeon 6975P-C).", "PBEsol single point on the perfect supercell in our DFT code (216 atoms): 241 s on 16 vCPUs (Intel Xeon 6975P-C).", "RPBE single point on the perfect supercell in our DFT code (216 atoms): 141 s on 16 vCPUs (AMD EPYC).", "r²SCAN stresses of the perfect crystal, for its volume, in our DFT code (1 atoms): 9 s on 8 vCPUs (AMD EPYC)."]}